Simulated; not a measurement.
{"material": "amorphous SiO₂/largely crystalline HfO₂ with an oxide layer of 75% Be and 25% Y", "family": "dipole layers between amorphous silica and largely crystalline hafnia", "design": {"dopant": "Be", "codopant": "Y", "share": 25}, "added_cations_1e14_per_cm2": {"Be": 5.44, "Y": 1.81}, "method": "Learned potentials made this structure. NEP89 quenched the two films, and PET-MAD relaxed them, and then, with every mass set to 25 u, melted the middle of the stack at 5000 K, held it at 3200 K for 4.5 ps, cooled it to 1400 K in 9 ps and then to 100 K, and relaxed it. r²SCAN at 500 eV (PAW, Γ point, dipole correction) then relaxed it for up to 12 steps, towards 0.12 eV/Å. Atoms tagged 0 stayed where the potentials put them, and those tagged 2 moved as one body. The undoped stacks' and crystalline oxides' values were calculated beforehand in the DFT code, with the same PAW files. A threshold shift is the vacuum step of a blank, which is the same stack with a layer of HfO₂, less this stack's.", "check_against_measurements": "This method missed its check: for six elements, differences between mean shifts were 0.32 V off, where 0.25 was allowed and predicting no change gives 0.44. That supports a large change's direction, and not its size. The other quantities are unchecked. No measured shift was compared for Be. Measured with Y alone, in other stacks: −0.14 V for 0.1 nm of its oxide, and −0.22 V for 0.7 nm (Zheng et al., IEEE Transactions on Electron Devices, 2022).", "limits": "There is no silicon channel, gate metal or fixed charge, and the layer was put at the interface by hand. The potentials have no explicit long-range electrostatics. PET-MAD's energies favour large dipoles more than r²SCAN's do, so it probably exaggerates differences between layers. The slab's free faces can set its gap. The melt's height is fixed by an assumed volume for each oxide, which the added thickness mostly repeats.", "note": "This is one small glass. Its step scatters from glass to glass by 0.6 to 1.2 V, depending on the layer, so only the mean of many is a prediction. A state's shares are as the DFT code divides it among the atoms, and another division would give other shares.", "zero_of_the_shifts": "The blank only adds HfO₂ to HfO₂, which should shift nothing, yet its vacuum step lies 0.26 ± 0.05 V from that of the stack with no layer, for an unknown cause. So the zero of these shifts is unsure by about that much, and those from the blank were mostly more negative than the measured ones. This layer's mean shift is negative from the blank and positive from the stack with no layer, so the calculation doesn't show which way it moves a threshold.", "threshold_shift_of_all_cells_V": {"mean": -0.084, "standard_error": 0.073, "cells": 128, "mean_from_the_stack_with_no_layer": 0.18}, "r2SCAN": {"vacuum_step_hafnia_less_silica_eV": -1.691, "slab_gap_eV": 4.09, "highest_filled_state_shares": {"Si": 0.04, "O": 0.94, "Hf": 0.0, "Be": 0.02, "Y": 0.0}, "lowest_empty_state_shares": {"Si": 0.0, "O": 0.41, "Hf": 0.58, "Be": 0.0, "Y": 0.0}, "threshold_shift_V": 0.319, "largest_force_left_eV_per_angstrom": 0.064, "dopants": {"Be": {"effective_coordination_number": 3.38, "oxygen_bond_angstrom": 1.619, "share_of_its_oxygens_on_Si": 0.47, "share_of_its_oxygens_on_Hf": 0.63}, "Y": {"effective_coordination_number": 5.56, "oxygen_bond_angstrom": 2.282, "share_of_its_oxygens_on_Si": 0.45, "share_of_its_oxygens_on_Hf": 0.64}}, "Si_O_Si_bridges": 43, "oxygens_on_one_Si": 10, "O_O_bonds": 0}, "structure_from_the_learned_potentials": {"cell_angstrom": [10.5, 10.5, 28.0], "elements": "Si Si Si O Si O Si O O O O Si Si Si Si O O Si O Si Si O O Si O Si O O Si O O Si O Si O Si Si O Si Si Si O O O O O O O O Si O O O O Si O O O O O O O O O O O O O O O O O O Hf Hf O O O O O O O O O Hf O O O O O O O O Hf O O O Hf O Hf O O Hf O Hf Hf Hf O O O Hf O O Hf Hf O O Hf O O Hf Hf O O O Hf Hf O O Hf Hf O Hf O O O O Hf Hf O O Hf O O O O O Be Y O Be Be O Be Y Be O O Be O O", "tags": "10111100011101110101110110100110100001000111000001010100100100000101011121111211211122212221211122121122112222222211222211212111121121211212122111111111111111111", "positions_angstrom": [[3.188, 5.733, 13.41], [4.583, 10.281, 6.308], [4.513, 6.144, 10.66], [10.326, 0.565, 12.002], [7.78, 9.045, 13.235], [6.354, 2.697, 11.349], [7.96, 3.932, 8.694], [3.571, 0.845, 5.55], [2.392, 4.998, 7.812], [3.535, 9.634, 14.618], [5.693, 6.961, 9.846], [8.535, 6.181, 11.927], [2.43, 1.911, 6.067], [2.326, 2.264, 11.313], [4.988, 3.128, 10.581], [2.746, 1.173, 10.086], [4.439, 0.126, 7.911], [0.947, 0.464, 13.136], [9.932, 1.533, 7.566], [7.673, 3.572, 11.706], [9.456, 10.194, 10.99], [4.347, 6.239, 12.294], [4.771, 2.489, 9.089], [2.214, 8.678, 14.256], [4.994, 4.679, 10.277], [3.667, 1.329, 8.712], [3.114, 6.473, 9.93], [2.744, 3.464, 5.639], [8.448, 7.494, 6.865], [8.041, 7.371, 13.017], [2.107, 1.478, 12.737], [3.612, 7.319, 6.595], [2.289, 8.585, 18.746], [7.721, 10.218, 6.126], [0.664, 5.128, 5.946], [2.115, 6.365, 8.644], [6.062, 6.389, 8.333], [8.447, 3.001, 13.027], [2.249, 4.91, 6.187], [8.604, 1.15, 8.42], [9.87, 1.815, 5.962], [10.035, 10.248, 16.873], [10.268, 8.946, 10.324], [8.735, 6.827, 10.461], [9.361, 3.34, 5.625], [0.924, 1.578, 5.498], [7.606, 2.42, 8.235], [9.434, 7.773, 8.143], [8.337, 8.736, 5.824], [9.942, 7.515, 9.621], [4.711, 6.505, 7.473], [1.135, 3.319, 11.109], [7.852, 10.403, 7.739], [8.183, 9.658, 11.809], [9.651, 4.77, 6.369], [9.295, 4.494, 7.941], [0.695, 6.516, 9.421], [6.132, 10.405, 5.781], [3.072, 6.178, 5.539], [9.912, 5.508, 12.418], [4.128, 8.732, 6.009], [7.008, 7.414, 7.559], [8.808, 6.131, 6.034], [6.715, 4.896, 8.323], [2.352, 7.602, 7.605], [1.519, 9.429, 13.01], [8.712, 0.802, 5.383], [2.772, 7.193, 14.065], [2.51, 1.845, 7.694], [8.95, 0.77, 9.916], [7.286, 5.142, 12.036], [8.423, 3.782, 10.259], [8.83, 1.552, 22.544], [3.446, 6.724, 18.495], [8.558, 10.298, 18.444], [5.168, 6.461, 17.342], [4.712, 10.217, 16.916], [8.799, 3.303, 20.589], [10.052, 3.119, 16.884], [2.183, 1.607, 18.696], [1.145, 8.538, 22.617], [4.747, 8.557, 18.882], [7.335, 4.957, 18.256], [10.104, 6.861, 17.051], [4.954, 5.04, 21.073], [8.833, 8.544, 22.553], [8.797, 10.292, 20.597], [2.081, 6.762, 16.971], [6.074, 3.294, 20.777], [3.584, 1.545, 22.556], [8.802, 6.802, 20.588], [7.413, 1.62, 18.66], [0.829, 6.797, 20.788], [3.41, 3.331, 18.466], [3.789, 2.908, 11.612], [9.924, 4.989, 18.781], [3.585, 8.536, 22.544], [7.543, 6.794, 22.17], [2.239, 3.33, 16.663], [10.209, 5.048, 21.075], [0.331, 0.764, 14.637], [0.872, 8.602, 15.263], [7.538, 3.298, 22.17], [3.55, 6.774, 20.596], [8.533, 6.777, 18.387], [3.414, 10.319, 18.514], [10.21, 8.543, 21.086], [3.544, 10.297, 20.599], [3.545, 3.285, 20.59], [3.583, 5.031, 22.55], [10.21, 1.546, 21.082], [1.143, 1.546, 22.612], [1.14, 5.046, 22.608], [7.541, 10.296, 22.178], [6.062, 8.538, 17.192], [5.393, 7.979, 15.326], [0.822, 3.296, 20.791], [2.294, 10.292, 22.187], [6.394, 8.541, 22.601], [0.823, 10.293, 20.804], [8.554, 3.25, 18.359], [5.967, 1.555, 17.028], [6.388, 5.045, 22.599], [2.186, 10.432, 16.806], [8.83, 5.052, 22.54], [0.806, 5.042, 17.134], [8.865, 3.574, 14.92], [7.792, 5.158, 14.844], [4.744, 1.581, 18.787], [2.293, 6.788, 22.18], [0.883, 8.504, 17.353], [9.989, 8.599, 18.906], [4.953, 1.545, 21.079], [7.471, 8.514, 18.75], [6.391, 1.551, 22.603], [9.994, 1.469, 18.849], [7.163, 10.319, 16.915], [4.961, 8.54, 21.077], [0.834, 1.502, 17.22], [6.069, 10.295, 20.793], [7.622, 7.217, 16.56], [2.294, 3.292, 22.178], [6.075, 6.79, 20.779], [4.68, 4.956, 19.091], [4.25, 1.78, 15.702], [4.966, 3.76, 16.987], [8.89, 9.232, 14.441], [3.801, 3.347, 15.734], [9.29, 6.86, 14.935], [6.285, 9.495, 13.537], [0.767, 4.586, 11.987], [3.634, 0.272, 15.777], [2.216, 4.972, 18.694], [10.065, 9.986, 15.208], [5.789, 5.897, 15.277], [5.727, 5.006, 17.949], [1.939, 5.045, 12.809], [3.937, 4.819, 14.604], [5.076, 9.075, 14.335], [7.571, 2.745, 16.315], [10.399, 4.946, 15.257]]}, "structure_after_r2SCAN": {"cell_angstrom": [10.5, 10.5, 28.0], "elements": "Si Si Si O Si O Si O O O O Si Si Si Si O O Si O Si Si O O Si O Si O O Si O O Si O Si O Si Si O Si Si Si O O O O O O O O Si O O O O Si O O O O O O O O O O O O O O O O O O Hf Hf O O O O O O O O O Hf O O O O O O O O Hf O O O Hf O Hf O O Hf O Hf Hf Hf O O O Hf O O Hf Hf O O Hf O O Hf Hf O O O Hf Hf O O Hf Hf O Hf O O O O Hf Hf O O Hf O O O O O Be Y O Be Be O Be Y Be O O Be O O", "tags": "10111100011101110101110110100110100001000111000001010100100100000101011121111211211122212221211122121122112222222211222211212111121121211212122111111111111111111", "positions_angstrom": [[3.354, 5.531, 13.298], [4.583, 10.281, 6.308], [4.555, 6.115, 10.611], [10.449, 0.423, 11.966], [7.972, 8.896, 13.199], [6.366, 2.619, 11.314], [7.96, 3.932, 8.694], [3.571, 0.845, 5.55], [2.392, 4.998, 7.812], [3.794, 9.374, 14.343], [5.72, 6.967, 9.839], [8.557, 6.061, 11.882], [2.43, 1.911, 6.067], [2.363, 2.205, 11.293], [5.009, 3.112, 10.564], [2.777, 1.122, 10.082], [4.439, 0.126, 7.911], [1.135, 0.268, 13.024], [9.932, 1.533, 7.566], [7.729, 3.421, 11.657], [9.532, 10.12, 10.934], [4.508, 6.155, 12.244], [4.771, 2.489, 9.089], [2.445, 8.464, 14.037], [5.062, 4.657, 10.237], [3.667, 1.329, 8.712], [3.136, 6.444, 9.925], [2.744, 3.464, 5.639], [8.448, 7.494, 6.865], [8.029, 7.192, 13.002], [2.229, 1.371, 12.692], [3.612, 7.319, 6.595], [2.658, 8.197, 18.461], [7.721, 10.218, 6.126], [0.664, 5.128, 5.946], [2.115, 6.365, 8.644], [6.062, 6.389, 8.333], [8.601, 2.752, 12.838], [2.249, 4.91, 6.187], [8.604, 1.15, 8.42], [9.87, 1.815, 5.962], [10.365, 9.857, 16.682], [10.35, 8.882, 10.267], [8.751, 6.742, 10.437], [9.361, 3.34, 5.625], [0.924, 1.578, 5.498], [7.606, 2.42, 8.235], [9.434, 7.773, 8.143], [8.337, 8.736, 5.824], [9.953, 7.46, 9.6], [4.711, 6.505, 7.473], [1.114, 3.196, 11.113], [7.852, 10.403, 7.739], [8.302, 9.48, 11.738], [9.651, 4.77, 6.369], [9.295, 4.494, 7.941], [0.696, 6.454, 9.414], [6.132, 10.405, 5.781], [3.072, 6.178, 5.539], [9.977, 5.467, 12.398], [4.128, 8.732, 6.009], [7.008, 7.414, 7.559], [8.808, 6.131, 6.034], [6.715, 4.896, 8.323], [2.352, 7.602, 7.605], [1.742, 9.257, 12.812], [8.712, 0.802, 5.383], [2.941, 6.96, 13.986], [2.51, 1.845, 7.694], [8.98, 0.732, 9.913], [7.344, 4.979, 12.092], [8.454, 3.77, 10.238], [9.214, 1.143, 22.234], [3.835, 6.319, 18.172], [8.88, 9.909, 18.178], [5.52, 6.042, 16.948], [5.044, 9.828, 16.604], [9.183, 2.894, 20.279], [10.394, 2.753, 16.624], [2.548, 1.221, 18.391], [1.529, 8.129, 22.307], [5.114, 8.138, 18.563], [7.691, 4.571, 17.944], [10.448, 6.452, 16.758], [5.338, 4.631, 20.764], [9.217, 8.135, 22.243], [9.181, 9.882, 20.287], [2.417, 6.381, 16.704], [6.458, 2.884, 20.467], [3.968, 1.135, 22.246], [9.186, 6.393, 20.278], [7.759, 1.227, 18.392], [1.213, 6.387, 20.478], [3.782, 2.932, 18.17], [3.791, 2.931, 11.575], [10.287, 4.593, 18.503], [3.969, 8.126, 22.234], [7.927, 6.384, 21.86], [2.586, 2.949, 16.361], [10.593, 4.639, 20.765], [0.59, 0.505, 14.561], [1.106, 8.35, 15.033], [7.922, 2.889, 21.86], [3.934, 6.364, 20.286], [8.868, 6.378, 18.082], [3.767, 9.927, 18.211], [10.594, 8.134, 20.777], [3.928, 9.888, 20.289], [3.929, 2.875, 20.28], [3.967, 4.622, 22.24], [10.594, 1.136, 20.772], [1.527, 1.137, 22.302], [1.524, 4.637, 22.298], [7.925, 9.886, 21.868], [6.417, 8.148, 16.883], [5.671, 7.662, 15.012], [1.206, 2.886, 20.481], [2.678, 9.882, 21.877], [6.778, 8.132, 22.291], [1.207, 9.884, 20.494], [8.898, 2.855, 18.094], [6.306, 1.162, 16.73], [6.772, 4.635, 22.289], [2.525, 10.054, 16.525], [9.214, 4.643, 22.231], [1.157, 4.649, 16.858], [9.198, 3.208, 14.714], [8.144, 4.792, 14.728], [5.112, 1.167, 18.498], [2.677, 6.378, 21.871], [1.22, 8.095, 17.114], [10.345, 8.167, 18.632], [5.337, 1.136, 20.77], [7.815, 8.109, 18.474], [6.775, 1.142, 22.293], [10.349, 1.095, 18.57], [7.503, 9.93, 16.651], [5.345, 8.13, 20.767], [1.162, 1.123, 16.927], [6.453, 9.885, 20.483], [7.982, 6.902, 16.255], [2.678, 2.882, 21.868], [6.459, 6.381, 20.469], [5.068, 4.577, 18.772], [4.556, 1.41, 15.43], [5.318, 3.338, 16.699], [9.198, 8.975, 14.267], [4.097, 2.96, 15.491], [9.651, 6.5, 14.658], [6.548, 9.494, 13.574], [0.838, 4.5, 11.926], [3.934, -0.054, 15.53], [2.594, 4.57, 18.389], [10.377, 9.64, 15.056], [6.127, 5.629, 14.776], [6.078, 4.613, 17.571], [2.065, 4.984, 12.631], [4.167, 4.551, 14.37], [5.321, 8.863, 14.17], [7.926, 2.316, 16.056], [10.76, 4.554, 14.972]]}, "run_times": ["melt and quench of 2 cells with the learned potential PET-MAD, 64 runs (161 atoms): 2,073 to 7,025 s each on 4 vCPUs (AMD EPYC, Intel Xeon).", "r²SCAN relaxation, 128 runs (161 atoms): 112 to 794 s each on 16 vCPUs (AMD EPYC, Intel Xeon).", "HSE06 single point, 4 runs (161 atoms): 350 to 705 s each on 16 vCPUs (AMD EPYC, Intel Xeon)."]}